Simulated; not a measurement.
{"formula": "CrPd4Ag", "space_group": "Pmmm", "property": "relaxed structure and formation energy", "method": {"name": "r²SCAN", "program": "dft", "known_error": "On magnetic metals in our tests, it missed measured formation enthalpies by 0.08 eV per atom and volumes by 2% on average. Its competing phases and elements may have used any of our builds. Put on one zero, their energies agreed within 0.13 meV per atom in nine of ten, but about one magnetic run in fifty ended in another state."}, "notes": ["A learned potential took the relaxation's first steps, and DFT finished it. No distortion of lower symmetry was looked for, except any that an order of spins or orbitals brings, so the crystal may be unstable against one.", "The hull is built from a list of measured and predicted phases of these elements, in the same method. Most of those were relaxed by a learned potential and then loosely by DFT, which in a few left the potential's cell as it was.", "In our tests the cohesive energies of 22 transition metals missed by 0.4 eV per atom on average, and a compound carries its elements' errors in proportion.", "The states at the Fermi level are averaged over about 0.1 eV.", "A label such as Pd1 counts that element's sites, in the structure's order.", "The formation energy is relative to antiferromagnetic bcc Cr, fcc Pd (ferromagnetic in r²SCAN, unlike the real metal; the moments lower that metal by about 10 meV per Pd atom) and fcc Ag.", "Our list of phases has no other structure of this formula, so none was compared.", "r²SCAN puts the magnetic metals Cr, Fe and Co too low in energy beside many of their compounds, so one that has been made can seem unstable, most of all where that element is among its competing phases. In our tests, the formation energies of CoSb, Co₂P, Zr₂Co, HfCo₂, FeGe, FeSi and Cr₃Si lay about 0.1 to 0.2 eV per atom above measured ones, but those of Pt's alloys with Cr or Fe (CrPt₃, FePt, FePt₃ and Fe₃Pt) lay about as far below.", "r²SCAN can give a metal moments that are too large, or that the real one lacks, and can choose the wrong order."], "structure": {"cell": {"a": 2.796, "b": 3.887, "c": 8.372}, "sites": [["Cr", "1a", 0, 0, 0], ["Pd", "2q", 0, 0, 0.3251], ["Pd", "2t", 0.5, 0.5, 0.1602], ["Ag", "1h", 0.5, 0.5, 0.5]], "relaxed_in": "r²SCAN", "before_relaxation": {"source": "a calculated one from the Alexandria database", "space_group": "Pmmm", "cell": {"a": 2.837, "b": 3.864, "c": 8.491}, "sites": [["Cr", "1a", 0, 0, 0], ["Pd", "2q", 0, 0, 0.3233], ["Pd", "2t", 0.5, 0.5, 0.1578], ["Ag", "1h", 0.5, 0.5, 0.5]]}}, "values": {"formation_energy_eV_per_atom": -0.101, "energy_above_hull_meV_per_atom": 32, "cohesive_energy_eV_per_atom": 3.89, "band_gap_eV": 0.0, "states_at_fermi_level_per_eV_per_atom": 0.95, "unenhanced_sommerfeld_coefficient_mJ_per_K2_per_mol_of_atoms": 2.25, "density_g_per_cm3": 10.69, "volume_Å3_per_atom": 15.16, "magnetic_order": "antiferromagnetic", "kind_of_order_is_decided_in_this_method": true, "net_moment_μB_per_formula_unit": 0.0, "dimensions_of_bonding": 3, "is_polar": false, "nearest_neighbours_Å": {"Pd–Pd": 2.68, "Cr–Pd": 2.72, "Ag–Ag": 2.8}, "neighbours": {"Cr": "10 Pd (2 at 2.72 and 8 at 2.74 Å) and 2 Cr at 2.80 Å [cuboctahedron]", "Pd1": "1 Cr at 2.72 Å, 7 Pd (4 at 2.76, 2 at 2.80 and 1 at 2.93 Å) and 4 Ag at 2.81 Å [cuboctahedron]", "Pd2": "7 Pd (1 at 2.68, 4 at 2.76 and 2 at 2.80 Å), 4 Cr at 2.74 Å and 1 Ag at 2.84 Å [cuboctahedron]", "Ag": "2 Ag at 2.80 Å and 10 Pd (8 at 2.81 and 2 at 2.84 Å) [cuboctahedron]"}, "lowest_mixture_of_other_formulas": [{"formula": "CrPd3", "space_group": "Pm-3m", "share_of_atoms": 0.667, "formation_energy_eV_per_atom": -0.161, "structure_is_from": "the Materials Project"}, {"formula": "PdAg", "space_group": "R-3m", "share_of_atoms": 0.333, "formation_energy_eV_per_atom": -0.076, "structure_is_from": "the Materials Project"}], "energy_above_that_mixture_meV_per_atom": 32}, "run_times": {"relaxation_and_ground_state": ["The learned potential PET-OMat, first guess at the structure, which DFT may not use (6 atoms): 8 s on 4 vCPUs (AMD EPYC).", "r²SCAN single point, 4 runs (6 atoms, spin-polarised): from 7 s (100 k-points) to 36 s (936 k-points) on 4 vCPUs (AMD EPYC), summing to 79 s.", "r²SCAN single point, 11 runs (spin-polarised): from 8 s (12 atoms, 240 k-points, light settings) to 28 s (24 atoms, 120 k-points, light settings) on 16 vCPUs (AMD EPYC), summing to 2.9 min.", "r²SCAN relaxation, 3 runs (spin-polarised, 5 steps): from 11 s (6 atoms, 378 k-points) to 25 s (12 atoms, 240 k-points) on 16 vCPUs (AMD EPYC), summing to 56 s.", "r²SCAN single point with band energies (12 atoms, 486 k-points, bands at 222 k-points, spin-polarised): 61 s on 16 vCPUs (AMD EPYC).", "Together these used 83 vCPU-minutes."]}}